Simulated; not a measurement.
{"material": "amorphous Sm₀.₉Ti₀.₁O₁.₃₃N₀.₁₅ on 4H-SiC", "family": "amorphous insulators on GaN and silicon carbide", "design": {"channel": "4H-SiC", "host": "Sm", "guest": "Ti", "share": 0.1, "nitrogen": 0.1}, "what": "one cell of amorphous Sm₀.₉Ti₀.₁O₁.₃₃N₀.₁₅", "formula": "Sm36Ti4N6O53", "method": "Quenched from the melt with the learned potential PET-MAD, which also gave the vibrations, and relaxed with its cell in r²SCAN (our DFT code). The gap with vibrations is from one snapshot, so its difference from the gap at rest is noisy. A gap is at Γ. It passes over one filled level for every 20 anions, and up to as many empty ones that are spread over fewer than ten atoms. The optical permittivity is from r²SCAN in VASP.", "check_against_measurements": {"summary": "Barriers for holes were compared with 18 photoemission values from three groups, mostly of simple oxides on GaN. A change of insulator within one group's values was 0.63 eV off, against 1.03 eV for predicting no change, but among the metal oxides alone it was hardly better than predicting no change. Barriers for electrons failed the same check (1.6 eV off, no better than no change), and oxynitrides, the interface's own dipole and the other properties are unchecked.", "properties": {"barrier for holes": {"bar": "missed, with an error in a change of 0.63 eV, where 0.5 was allowed and predicting no change gives 1.03", "least_change_taken_as_resolved": "0.65 eV"}}, "failed": {"barrier for electrons": "an error in a change of 1.63 eV, against a bar of 0.50 and 1.60 for predicting no change"}}, "known_limit": "Against 12 measured cases on GaN and SiC, ten of this method's conduction edges were within about 0.8 eV, as often high as low. MgO's was about 3 eV too low, and that of an oxide of Al and Ti 1.5 eV too high. So a change in the barrier for electrons between insulators was no better than predicting none. Where our DFT code holds a lanthanide's 4f shell in the core, it uses pslibrary's PAW files with an added f projector. That projector was set by agreement with VASP, so a repeat in VASP isn't wholly independent.", "caveats": ["The learned potential treated Sm as Y. DFT has Sm with its 4f shell in the core, so the edges leave out any 4f levels.", "By our own rule, a cell is partly crystallised if its cations' strongest Bragg peak is over half a perfect crystal's. Glassy ones have 0.15 to 0.4 of it, and some lie between.", "The hybrid's gaps of these glasses can miss those of real films by about 2 eV either way. Silica's is 9.9 eV against a measured 8.9 (Afanas'ev and Stesmans, 2000), and MgO's barriers on GaN are 2.3 eV for holes and 0.1 for electrons, against a measured 1.2 and 2.8 (Supardan and colleagues, 2019)."], "quench_ps": 13.8, "partly_crystallised": false, "density_g_cm3": 6.706, "optical_permittivity_zz": 4.237, "gap_ev": {"r2scan": 2.958, "hse06": 3.793, "dielectric_dependent_pbe0": 4.414, "dielectric_dependent_pbe0_with_vibrations": 4.173}, "cations": {"Sm": {"anions_around": 5.944, "median_bond_angstrom": 2.353}, "Ti": {"anions_around": 4.75, "median_bond_angstrom": 1.912}}, "largest_force_left_ev_angstrom": 0.037, "structure_from_learned_potential": {"lattice_angstrom": [[11.463, 0.0, 0.0], [0.0, 11.463, 0.0], [0.0, 0.0, 11.463]], "sites_fractional": [["Sm", 0.72, 0.1775, 0.6898], ["O", 0.0021, 0.7459, 0.4935], ["N", 0.203, 0.5484, 0.4457], ["Sm", 0.265, 0.7422, 0.9602], ["Sm", 0.4701, 0.3878, 0.3061], ["Sm", 0.7936, 0.4965, 0.8271], ["Sm", 0.9321, 0.1906, 0.116], ["Sm", 0.4209, 0.856, 0.1892], ["O", 0.3609, 0.689, 0.113], ["O", 0.584, 0.8532, 0.8004], ["O", 0.3161, 0.0705, 0.8523], ["Sm", 0.627, 0.2905, 0.9407], ["O", 0.0743, 0.0496, 0.1649], ["Ti", 0.7588, 0.6462, 0.6007], ["O", 0.4496, 0.5217, 0.4334], ["Sm", 0.8882, 0.0607, 0.8706], ["Sm", 0.7304, 0.6086, 0.1168], ["N", 0.3757, 0.5496, 0.6487], ["Sm", 0.7565, 0.4263, 0.3511], ["Sm", 0.3799, 0.2332, 0.7899], ["O", 0.0779, 0.5547, 0.216], ["O", 0.5593, 0.1431, 0.8293], ["Ti", 0.0423, 0.796, 0.8134], ["O", 0.2785, 0.1714, 0.1108], ["Sm", 0.2421, 0.5151, 0.796], ["Sm", 0.4746, 0.9723, 0.9095], ["O", 0.8627, 0.51, 0.2003], ["O", 0.0411, 0.1485, 0.9365], ["Sm", 0.0016, 0.5135, 0.037], ["Sm", 0.2492, 0.6116, 0.246], ["Sm", 0.952, 0.6609, 0.3159], ["O", 0.6099, 0.3278, 0.4397], ["Ti", 0.409, 0.8788, 0.4629], ["O", 0.1373, 0.2571, 0.393], ["Sm", 0.5638, 0.6691, 0.3587], ["Sm", 0.1358, 0.8626, 0.4155], ["O", 0.8682, 0.5472, 0.6549], ["Sm", 0.2585, 0.9767, 0.6888], ["O", 0.0041, 0.9965, 0.457], ["N", 0.0677, 0.9296, 0.7344], ["Sm", 0.2292, 0.1285, 0.2855], ["O", 0.6848, 0.5635, 0.4865], ["O", 0.0585, 0.3373, 0.1207], ["O", 0.3228, 0.9104, 0.0379], ["O", 0.3737, 0.7232, 0.3516], ["Sm", 0.0592, 0.2782, 0.7787], ["Sm", 0.4634, 0.7109, 0.7367], ["O", 0.2734, 0.8097, 0.5441], ["O", 0.3013, 0.9554, 0.3421], ["N", 0.4392, 0.9943, 0.5693], ["O", 0.7624, 0.7957, 0.5409], ["O", 0.2307, 0.3332, 0.8608], ["Sm", 0.0365, 0.3924, 0.3101], ["O", 0.1815, 0.5484, 0.9856], ["O", 0.4439, 0.3473, 0.9672], ["Sm", 0.4716, 0.5306, 0.0424], ["Sm", 0.7565, 0.8012, 0.8661], ["O", 0.2219, 0.1814, 0.6617], ["O", 0.9559, 0.4138, 0.8788], ["O", 0.5467, 0.8946, 0.3493], ["O", 0.1288, 0.4181, 0.6582], ["N", 0.7045, 0.086, 0.5183], ["O", 0.1309, 0.6715, 0.762], ["O", 0.3423, 0.8416, 0.8066], ["O", 0.8388, 0.0308, 0.2253], ["O", 0.8969, 0.7643, 0.7471], ["Sm", 0.5454, 0.4472, 0.5966], ["O", 0.9, 0.1876, 0.721], ["Sm", 0.6272, 0.9169, 0.6069], ["Sm", 0.1903, 0.0427, 0.9997], ["O", 0.4411, 0.2863, 0.6116], ["Sm", 0.0457, 0.574, 0.579], ["N", 0.6098, 0.5009, 0.2386], ["Sm", 0.2486, 0.321, 0.5352], ["O", 0.3972, 0.6123, 0.8871], ["O", 0.3421, 0.4528, 0.1782], ["O", 0.0932, 0.784, 0.252], ["Sm", 0.9177, 0.9032, 0.6038], ["O", 0.8779, 0.2728, 0.2987], ["O", 0.9329, 0.5025, 0.4291], ["Sm", 0.6894, 0.91, 0.1985], ["O", 0.6544, 0.4849, 0.9765], ["O", 0.8337, 0.7694, 0.2117], ["O", 0.7913, 0.1914, 0.983], ["O", 0.667, 0.3576, 0.7528], ["Ti", 0.3317, 0.6222, 0.5049], ["O", 0.7753, 0.975, 0.736], ["O", 0.0851, 0.8394, 0.971], ["Sm", 0.5142, 0.1576, 0.4805], ["O", 0.8445, 0.638, 0.9576], ["O", 0.8362, 0.9154, 0.9915], ["Sm", 0.2468, 0.3458, 0.0493], ["O", 0.5946, 0.7388, 0.173], ["O", 0.5548, 0.9617, 0.0817], ["Sm", 0.9726, 0.8872, 0.1335], ["O", 0.377, 0.2263, 0.3697], ["O", 0.5078, 0.759, 0.5448], ["Sm", 0.8615, 0.1078, 0.395], ["O", 0.6608, 0.6305, 0.7258]]}, "structure_after_r2scan": {"lattice_angstrom": [[11.744, 0.472, 0.272], [0.472, 11.915, -0.355], [0.272, -0.355, 11.604]], "sites_fractional": [["Sm", 0.7253, 0.1587, 0.692], ["O", 0.0267, 0.7504, 0.5097], ["N", 0.163, 0.5127, 0.459], ["Sm", 0.2883, 0.7608, 0.9558], ["Sm", 0.4543, 0.3455, 0.2714], ["Sm", 0.7745, 0.4971, 0.8117], ["Sm", 0.9415, 0.211, 0.1237], ["Sm", 0.4253, 0.862, 0.1983], ["O", 0.3643, 0.6977, 0.123], ["O", 0.6021, 0.8337, 0.7699], ["O", 0.3312, 0.0803, 0.8629], ["Sm", 0.6365, 0.2952, 0.9417], ["O", 0.0747, 0.0663, 0.1762], ["Ti", 0.7579, 0.6025, 0.5509], ["O", 0.4149, 0.4685, 0.4196], ["Sm", 0.9093, 0.073, 0.8734], ["Sm", 0.7028, 0.6144, 0.1056], ["N", 0.3596, 0.5562, 0.6308], ["Sm", 0.7334, 0.4174, 0.3145], ["Sm", 0.3946, 0.2308, 0.7901], ["O", 0.0343, 0.5685, 0.2364], ["O", 0.5732, 0.1392, 0.8358], ["Ti", 0.0429, 0.8265, 0.8466], ["O", 0.284, 0.1765, 0.1339], ["Sm", 0.2477, 0.52, 0.8095], ["Sm", 0.4978, 0.9668, 0.8938], ["O", 0.8308, 0.4942, 0.1646], ["O", 0.0574, 0.1646, 0.9446], ["Sm", 0.9825, 0.5189, 0.0431], ["Sm", 0.2122, 0.6154, 0.2156], ["Sm", 0.9264, 0.6964, 0.3465], ["O", 0.6044, 0.3019, 0.3944], ["Ti", 0.4195, 0.9053, 0.4772], ["O", 0.1203, 0.2601, 0.4137], ["Sm", 0.5141, 0.6327, 0.3478], ["Sm", 0.1601, 0.8497, 0.4191], ["O", 0.867, 0.5468, 0.6468], ["Sm", 0.2577, 0.9945, 0.7019], ["O", 0.0186, 0.9892, 0.4582], ["N", 0.0687, 0.943, 0.7579], ["Sm", 0.2195, 0.1251, 0.3045], ["O", 0.6445, 0.541, 0.4549], ["O", 0.0557, 0.355, 0.1362], ["O", 0.3647, 0.9236, 0.0387], ["O", 0.3159, 0.6876, 0.3739], ["Sm", 0.0641, 0.286, 0.7801], ["Sm", 0.4649, 0.7077, 0.7071], ["O", 0.2889, 0.8617, 0.5569], ["O", 0.305, 0.9487, 0.3434], ["N", 0.4596, 0.0055, 0.5862], ["O", 0.7802, 0.7497, 0.5234], ["O", 0.2341, 0.3402, 0.8638], ["Sm", 0.0241, 0.412, 0.3392], ["O", 0.1849, 0.5532, 0.015], ["O", 0.4427, 0.3385, 0.9705], ["Sm", 0.4538, 0.5213, 0.0379], ["Sm", 0.7655, 0.8142, 0.8756], ["O", 0.2242, 0.1863, 0.6679], ["O", 0.9404, 0.4178, 0.8833], ["O", 0.5325, 0.9663, 0.3418], ["O", 0.1261, 0.4366, 0.6848], ["N", 0.726, 0.0656, 0.5136], ["O", 0.1435, 0.6916, 0.807], ["O", 0.3614, 0.8524, 0.8064], ["O", 0.8411, 0.0317, 0.2263], ["O", 0.9314, 0.7661, 0.7514], ["Sm", 0.5342, 0.4368, 0.5791], ["O", 0.91, 0.1778, 0.7199], ["Sm", 0.649, 0.8999, 0.5941], ["Sm", 0.205, 0.0495, 0.0113], ["O", 0.4496, 0.2786, 0.6093], ["Sm", 0.0402, 0.6085, 0.6376], ["N", 0.5749, 0.4882, 0.2081], ["Sm", 0.249, 0.3204, 0.5366], ["O", 0.4058, 0.6146, 0.8713], ["O", 0.3239, 0.4503, 0.1803], ["O", 0.0889, 0.7853, 0.2543], ["Sm", 0.9367, 0.9074, 0.6167], ["O", 0.8848, 0.2791, 0.31], ["O", 0.8644, 0.5325, 0.42], ["Sm", 0.6927, 0.9167, 0.2118], ["O", 0.6371, 0.4927, 0.9628], ["O", 0.8378, 0.7827, 0.2032], ["O", 0.7971, 0.1953, 0.9998], ["O", 0.6725, 0.3432, 0.7557], ["Ti", 0.2973, 0.5715, 0.4826], ["O", 0.7838, 0.974, 0.7462], ["O", 0.1255, 0.8711, 0.9909], ["Sm", 0.5307, 0.1406, 0.4602], ["O", 0.8164, 0.6425, 0.9468], ["O", 0.9122, 0.8981, 0.9551], ["Sm", 0.2377, 0.34, 0.0546], ["O", 0.5901, 0.7492, 0.2248], ["O", 0.6321, 0.9012, 0.0291], ["Sm", 0.9851, 0.899, 0.1426], ["O", 0.3656, 0.2171, 0.3811], ["O", 0.519, 0.7803, 0.5093], ["Sm", 0.88, 0.1101, 0.3975], ["O", 0.6427, 0.5872, 0.6733]]}, "run_times": ["r²SCAN and HSE06 on the channel's crystal in our DFT code (8 atoms): 8 s on 16 vCPUs (Intel Xeon).", "melt, quench and vibrations of the glass with PET-MAD, 6 runs (99 atoms): 1,243 to 2,421 s each on 4 vCPUs (AMD EPYC, Intel Xeon).", "r²SCAN relaxation of the glass in our DFT code, 6 runs (99 atoms): 247 to 1,039 s each on 16 vCPUs (AMD EPYC, Intel Xeon).", "levels of the glass in our DFT code, once with HSE06 and twice with dielectric-dependent PBE0, 6 runs (99 atoms): 395 to 1,073 s each on 16 vCPUs (Intel Xeon).", "melt and quench of the insulator on the channel with PET-MAD, 10 runs (271 atoms): 730 to 1,606 s each on 16 vCPUs (AMD EPYC, Intel Xeon).", "r²SCAN relaxation of the stack in our DFT code, 10 runs (367 atoms): 254 to 468 s each on 16 vCPUs (AMD EPYC, Intel Xeon)."]}